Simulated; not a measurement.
{"formula": "CoPt9Al2", "space_group": "P4/mmm", "property": "relaxed structure and formation energy", "method": {"name": "r²SCAN", "program": "our DFT code", "known_error": "On magnetic metals in our tests, it missed measured formation enthalpies by 0.08 eV per atom and volumes by 2% on average. Its competing phases and elements may have used any of our builds. Put on one zero, their energies agreed within 0.13 meV per atom in nine of ten, but about one magnetic run in fifty ended in another state."}, "notes": ["A learned potential took the relaxation's first steps, and DFT finished it. No distortion of lower symmetry was looked for, except any that an order of spins or orbitals brings, so the crystal may be unstable against one.", "The values with spin–orbit coupling rest on a further run, with no atom moved and the spins started along c. All the others leave it out. In our tests on six compounds, our DFT code and VASP differed by 0.01 eV per atom on average in the coupling's effect on the formation energy.", "The hull is built from a list of measured and predicted phases of these elements, in the same method. Most of those were relaxed by a learned potential and then loosely by DFT, which in a few left the potential's cell as it was.", "In our tests the cohesive energies of 22 transition metals missed by 0.4 eV per atom on average, and a compound carries its elements' errors in proportion.", "The states at the Fermi level are averaged over about 0.1 eV.", "A label such as Pt1 counts that element's sites, in the structure's order.", "The formation energy is relative to ferromagnetic fcc Co (lower in r²SCAN than its usual form), fcc Pt and fcc Al.", "Our list of phases has no other structure of this formula, so none was compared.", "r²SCAN puts the magnetic metals Cr, Fe and Co too low in energy beside many of their compounds, so one that has been made can seem unstable, most of all where that element is among its competing phases. In our tests, the formation energies of CoSb, Co₂P, Zr₂Co, HfCo₂, FeGe, FeSi and Cr₃Si lay about 0.1 to 0.2 eV per atom above measured ones, but those of Pt's alloys with Cr or Fe (CrPt₃, FePt, FePt₃ and Fe₃Pt) lay about as far below.", "r²SCAN can give a metal moments that are too large, or that the real one lacks, and can choose the wrong order."], "values": {"formation_energy_eV_per_atom": -0.516, "energy_above_hull_meV_per_atom": 18, "cohesive_energy_eV_per_atom": 5.77, "band_gap_eV": 0.0, "states_at_fermi_level_per_eV_per_atom": 0.69, "unenhanced_sommerfeld_coefficient_mJ_per_K2_per_mol_of_atoms": 1.62, "density_g_per_cm3": 17.65, "volume_Å3_per_atom": 14.65, "magnetic_order": "ferromagnetic", "kind_of_order_is_decided_in_this_method": true, "net_moment_μB_per_formula_unit": 3.42, "formation_energy_with_spin_orbit_eV_per_atom": -0.491, "band_gap_with_spin_orbit_eV": 0.0, "states_at_fermi_level_with_spin_orbit_per_eV_per_atom": 0.69, "dimensions_of_bonding": 3, "is_polar": false, "nearest_neighbours_Å": {"Co–Pt": 2.74, "Pt–Al": 2.74, "Pt–Pt": 2.74}, "neighbours": {"Co": "12 Pt at 2.74 Å [cuboctahedron]", "Pt1": "8 Pt at 2.74 Å and 4 Co at 2.74 Å [cuboctahedron]", "Pt2": "8 Pt (4 at 2.74 and 4 at 2.75 Å) and 4 Al at 2.76 Å [cuboctahedron]", "Pt3": "4 Al at 2.74 Å and 8 Pt at 2.75 Å [cuboctahedron]", "Pt4": "2 Co at 2.74 Å, 8 Pt (6 at 2.74 and 2 at 2.75 Å) and 2 Al at 2.74 Å [cuboctahedron]", "Al": "12 Pt (8 at 2.74 and 4 at 2.76 Å) [cuboctahedron]"}, "shortest_distances_of_other_pairs_Å": {"Co–Al": 3.88, "Co–Co": 3.88, "Al–Al": 3.88}, "lowest_mixture_of_other_formulas": [{"formula": "Pt3Al", "space_group": "P4/mbm", "share_of_atoms": 0.667, "formation_energy_eV_per_atom": -0.736, "structure_is_from": "the Materials Project"}, {"formula": "Co2Pt7", "space_group": "Fmmm", "share_of_atoms": 0.25, "formation_energy_eV_per_atom": -0.123, "structure_is_by_analogy": true}, {"formula": "CoPt2", "space_group": "I4/mmm", "share_of_atoms": 0.083, "formation_energy_eV_per_atom": -0.152, "structure_is_from": "Alexandria"}], "energy_above_that_mixture_meV_per_atom": 18}, "structure": {"cell": {"a": 3.881, "c": 11.672}, "sites": [["Co", "1a", 0, 0, 0], ["Pt", "1c", 0.5, 0.5, 0], ["Pt", "2e", 0, 0.5, 0.5], ["Pt", "2h", 0.5, 0.5, 0.3334], ["Pt", "4i", 0, 0.5, 0.166], ["Al", "2g", 0, 0, 0.3324]], "relaxed_in": "r²SCAN", "before_relaxation": {"source": "a calculated one from the Alexandria database", "space_group": "P4/mmm", "cell": {"a": 3.912, "c": 11.736}, "sites": [["Co", "1a", 0, 0, 0], ["Pt", "1c", 0.5, 0.5, 0], ["Pt", "2e", 0, 0.5, 0.5], ["Pt", "2h", 0.5, 0.5, 0.3331], ["Pt", "4i", 0, 0.5, 0.1651], ["Al", "2g", 0, 0, 0.3321]]}}, "run_times": {"relaxation_and_ground_state": ["The learned potential PET-OMat, first guess at the structure, which DFT may not use (12 atoms): 9 s on 4 vCPUs (AMD EPYC).", "Our DFT code, r²SCAN single point, 4 runs (12 atoms): from 11 s (50 k-points, spin-polarised) to 24 s (256 k-points, spin-polarised, light settings) on 4 vCPUs (AMD EPYC), summing to 74 s.", "Our DFT code, r²SCAN single point, 9 runs (spin-polarised): from 14 s (12 atoms, 486 k-points) to 66 s (24 atoms, 324 k-points) on 16 vCPUs (AMD EPYC), summing to 4.4 min.", "Our DFT code, r²SCAN relaxation (12 atoms, 200 k-points, spin-polarised, 5 steps): 16 s on 16 vCPUs (AMD EPYC).", "Our DFT code, r²SCAN single point with band energies (12 atoms, 648 k-points, bands at 126 k-points, spin-polarised): 28 s on 16 vCPUs (AMD EPYC).", "Our DFT code, r²SCAN single point with density of states (12 atoms, 128 k-points, 1,024-point k-mesh for the density of states, spin-polarised): 24 s on 16 vCPUs (AMD EPYC).", "Our DFT code, r²SCAN+SOC single point with density of states (12 atoms, 128 k-points, 1,024-point k-mesh for the density of states): 58 s on 16 vCPUs (AMD EPYC).", "Together these used 1.8 vCPU-hours."]}}